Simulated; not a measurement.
{"formula": "SrTiGeO5", "space_group": "P2_1/c", "property": "Seebeck coefficient against doping and temperature", "of": {"carriers": "holes"}, "method": {"name": "Boltzmann equation at a constant relaxation time, on r²SCAN's bands with spin–orbit coupling", "program": "The DFT code and BoltzTraP2 26.3.1", "known_error": "In our only tests with gaps over 1 eV in r²SCAN, on three oxides and TiCoSb, whose gaps reach 2.2 eV, it fell short of all 14 measured coefficients, typically by a third. Our checks add no k-points between the lines that a note describes, so a value can occasionally be off by several times what they show, above all where many bands cross near an edge, as in a supercell."}, "notes": ["Each mass is that of one parabolic band with as many holes and the same conductivity or Seebeck coefficient.", "The values without an axis are for grains of all orientations side by side. In so low a symmetry the axes are the conductivity's principal ones, which are found anew at each doping and temperature.", "While one sign of carrier conducts, the coefficient depends on how the relaxation time changes with energy, and not on its length. The second set of values has scattering in proportion to the density of states, which in doped crystals missed measurements by more, nearly always falling short, and sometimes had the wrong sign.", "Doping only moves the Fermi level in the static crystal's bands, which is crude at 10²¹ per cm³. Phonon drag and polarons are left out, and whether the crystal can be so doped or so heated isn't calculated.", "The remaining notes are on the crystal's structure and ground state.", "In a wide-gap oxide of Ti, V, Nb, Ta, Mo or W, the gap in r²SCAN is typically 0 to 15% below the measured edge of absorption, by our tests."], "caution": "Some of these results are doubtful; see the notes after them.", "structure": {"cell": {"a": 6.801, "b": 9.08, "c": 7.228, "beta": 113.48}, "sites": [["Sr", "4e", 0.2529, 0.0792, 0.2453], ["Ti", "4e", 0.2491, 0.7476, 0.988], ["Ge", "4e", 0.2489, 0.0635, 0.7482], ["O", "4e", 0.0546, 0.1842, 0.5843], ["O", "4e", 0.1499, 0.5457, 0.393], ["O", "4e", 0.2516, 0.6911, 0.7504], ["O", "4e", 0.3461, 0.5439, 0.1008], ["O", "4e", 0.4438, 0.1819, 0.9162]], "relaxed_in": "r²SCAN", "starting_structure": "a calculated one from the Materials Project"}, "values": {"net_doping_per_cm3": [1e+18, 1e+19, 1e+20, 1e+21], "seebeck_coefficient_microvolt_per_K": {"300 K": [733, 535, 338, 153], "600 K": [805, 607, 408, 212], "900 K": [838, 640, 441, 243]}, "seebeck_coefficient_with_scattering_by_density_of_states_microvolt_per_K": {"300 K": [683, 485, 289, 112], "600 K": [765, 566, 368, 176], "900 K": [807, 608, 410, 214]}, "seebeck_coefficient_by_axis_microvolt_per_K": {"best conducting": {"300 K": [728, 530, 333, 145], "600 K": [791, 593, 395, 197], "900 K": [822, 624, 425, 226]}, "second": {"300 K": [741, 543, 347, 170], "600 K": [830, 631, 433, 239], "900 K": [860, 662, 463, 264]}, "third": {"300 K": [null, null, null, null], "600 K": [null, null, null, null], "900 K": [848, 650, 451, 254]}}, "conductivity_over_relaxation_time_1e18_per_ohm_m_s": {"300 K": [0.0082, 0.082, 0.81, 7.5], "600 K": [0.0064, 0.064, 0.63, 6.0], "900 K": [0.005, 0.05, 0.5, 4.7]}, "conductivity_over_relaxation_time_by_axis_1e18_per_ohm_m_s": {"best conducting": {"300 K": [0.015, 0.15, 1.5, 14], "600 K": [0.011, 0.11, 1.1, 10], "900 K": [0.0081, 0.081, 0.8, 7.5]}, "second": {"300 K": [0.0065, 0.065, 0.64, 6.0], "600 K": [0.0058, 0.058, 0.58, 5.7], "900 K": [0.0051, 0.051, 0.51, 5.0]}, "third": {"300 K": [null, null, null, null], "600 K": [null, null, null, null], "900 K": [0.0018, 0.018, 0.17, 1.7]}}, "fermi_level_below_the_valence_band_top_eV": {"300 K": [-0.16, -0.1, -0.04, 0.04], "600 K": [-0.38, -0.26, -0.14, -0.01], "900 K": [-0.61, -0.43, -0.25, -0.07]}, "conductivity_mass_in_electron_masses": {"300 K": [3.4, 3.4, 3.5, 3.7], "600 K": [4.4, 4.4, 4.5, 4.7], "900 K": [5.7, 5.7, 5.7, 6.0]}, "seebeck_mass_in_electron_masses": {"300 K": [6.4, 6.4, 6.4, 6.3], "600 K": [5.6, 5.6, 5.6, 5.3], "900 K": [4.8, 4.8, 4.8, 4.6]}, "highest_power_factor_over_relaxation_time_1e10_W_per_m_K2_s": {"300 K": 18, "600 K": 27, "900 K": 28}, "doping_at_that_power_factor_per_cm3": {"300 K": 9e+20, "600 K": 1e+21, "900 K": 1e+21}, "seebeck_coefficient_at_that_power_factor_microvolt_per_K": {"300 K": 162, "600 K": 212, "900 K": 243}, "gap_of_these_bands_eV": 3.37}, "ground_state": {"method": "r²SCAN", "program": "dft", "energy_above_hull_meV_per_atom": 0, "magnetic_order": "none"}, "notes_on_the_results": {"notes": ["The bands have a gap of 3.37 eV, against a gap of 3.37 eV without spin–orbit coupling.", "Within 0.3 eV of their top, the valence bands have maxima at a point near k = (0.37, 0, −0.25) (2 valleys), at the zone-boundary point k = (0.5, 0.5, −0.5) (one valley, 0.04 eV lower), at a point near k = (0.45, 0, −0.43) (2 valleys, 0.05 eV lower), at Γ (one valley, 0.14 eV lower) and further off at other points. Here k is in the reciprocal axes of the conventional cell. Valleys with a barrier of under 15 meV between them count as one. Where two bands cross, the interpolation can make the crossing look like a valley.", "The sums count the calculated bands' states within 1.2 eV of the band edges, with BoltzTraP2's limit on the Fermi function's argument (fd._FD_XMAX) set to 60. For the second set, our script finds the mean squared velocity at each energy in bins of 0.005 meV, on up to eight randomly shifted k-meshes.", "BoltzTraP2 interpolated the bands from 702 k-points that symmetry leaves distinct, and misses further points near the edges by about 3 meV. The crystal's lattice planes lie up to 9.1 Å apart, so each k-point near a band edge was put on a line of 16 across the zone, at right angles to those planes. As a check, the sums were repeated with lines of half as many, and with a Fourier series that is smoother from one line to the next, each time with other random shifts. That changes the given tables of Seebeck coefficients and conductivities by 5% or less, with a coefficient's size taken as at least 86 μV/K and at most 500. Any that it changes by over 5%, or doesn't give, is null, as is an axis's coefficient wherever its conductivity is. So is any mass or power factor that rests on one, or itself changes by over 10%, or whose best doping isn't settled.", "The highest power factor is sought among the dopings of 10¹⁷ to 10²¹ per cm³ that give the coefficient the carriers' own sign, and leave the Fermi level within 0.5 eV of the gap. At 600 and 900 K it is still rising at one of those limits."]}, "run_times": {"this_property": ["r²SCAN+SOC single point with band energies, 4 runs (32 atoms, 24 k-points): from 20 s (bands at 5 k-points) to 91 s (bands at 85 k-points) on 16 vCPUs (AMD EPYC), summing to 4.1 min.", "r²SCAN+SOC single point with band energies, 4 runs (32 atoms, 24 k-points): from 3.3 min (bands at 133 k-points) to 8.7 min (bands at 134 k-points) on 16 vCPUs (Intel Xeon), summing to 22 min.", "BoltzTraP2, band interpolation and Boltzmann transport, 3 runs (32 atoms, 32 bands): from 36 s (388 irreducible k-points) to 37 s (702 irreducible k-points) on 4 vCPUs (AMD EPYC), summing to 1.8 min.", "BoltzTraP2, band interpolation and search for valleys (32 atoms, 32 bands, 174 irreducible k-points): 3 s on 4 vCPUs (Intel Xeon).", "Together these used 7.0 vCPU-hours."]}}